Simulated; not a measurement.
{"formula": "Ti4GaAsN2", "space_group": "P-6m2", "property": "relaxed structure and formation energy", "method": {"name": "r²SCAN", "program": "dft", "known_error": "On compounds other than oxides and halides in our tests, it missed measured formation enthalpies by 0.06 eV per atom and volumes by 1.6% on average. Its competing phases and elements may have used any of our builds. Put on one zero, their energies agreed within 0.13 meV per atom in nine of ten, but about one magnetic run in fifty ended in another state."}, "notes": ["A learned potential took the relaxation's first steps, and DFT finished it. No distortion of lower symmetry was looked for, except any that an order of spins or orbitals brings, so the crystal may be unstable against one.", "The hull is built from a list of measured and predicted phases of these elements, in the same method. Most of those were relaxed by a learned potential and then loosely by DFT, which in a few left the potential's cell as it was.", "In our tests the cohesive energies of 22 transition metals missed by 0.4 eV per atom on average, and a compound carries its elements' errors in proportion.", "The states at the Fermi level are averaged over about 0.1 eV.", "A label such as Ti1 counts that element's sites, in the structure's order.", "Our list of phases has no other structure of this formula, so none was compared."], "structure": {"cell": {"a": 3.1, "c": 12.412}, "sites": [["Ti", "2g", 0, 0, 0.3513], ["Ti", "2h", "1/3", "2/3", 0.1722], ["Ga", "1a", 0, 0, 0], ["As", "1d", "1/3", "2/3", 0.5], ["N", "2i", "2/3", "1/3", 0.2596]], "relaxed_in": "r²SCAN", "before_relaxation": {"source": "a calculated one from the Open Quantum Materials Database", "space_group": "P-6m2", "cell": {"a": 3.1, "c": 12.481}, "sites": [["Ti", "2g", 0, 0, 0.35], ["Ti", "2h", "1/3", "2/3", 0.1713], ["Ga", "1a", 0, 0, 0], ["As", "1d", "1/3", "2/3", 0.5], ["N", "2i", "2/3", "1/3", 0.2583]]}}, "values": {"formation_energy_eV_per_atom": -1.354, "energy_above_hull_meV_per_atom": 69, "cohesive_energy_eV_per_atom": 5.61, "band_gap_eV": 0.0, "states_at_fermi_level_per_eV_per_atom": 0.44, "unenhanced_sommerfeld_coefficient_mJ_per_K2_per_mol_of_atoms": 1.04, "density_g_per_cm3": 5.85, "volume_Å3_per_atom": 12.91, "magnetic_order": "none", "dimensions_of_bonding": 3, "is_polar": false, "nearest_neighbours_Å": {"Ti–N": 2.09, "Ti–As": 2.57, "Ti–Ga": 2.79}, "neighbours": {"Ti1": "3 N at 2.12 Å, 3 As at 2.57 Å and 9 Ti (3 at 2.85 and 6 at 3.10 Å) [TiN₃As₃ octahedron, angles 74 to 95°]", "Ti2": "3 N at 2.09 Å, 3 Ga at 2.79 Å and 9 Ti (3 at 2.85 and 6 at 3.10 Å)", "Ga": "6 Ti at 2.79 Å and 6 Ga at 3.10 Å [anticuboctahedron]", "As": "6 Ti at 2.57 Å", "N": "6 Ti (3 at 2.09 and 3 at 2.12 Å)"}, "lowest_mixture_of_other_formulas": [{"formula": "GaTi4N3", "space_group": "P6_3/mmc", "share_of_atoms": 0.5, "formation_energy_eV_per_atom": -1.653, "structure_is_by_analogy": true}, {"formula": "TiAs", "space_group": "P6_3/mmc", "share_of_atoms": 0.25, "formation_energy_eV_per_atom": -1.06, "structure_is_from": "the Materials Project"}, {"formula": "Ti2GaN", "space_group": "P6_3/mmc", "share_of_atoms": 0.25, "formation_energy_eV_per_atom": -1.325, "structure_is_from": "the Materials Project"}], "energy_above_that_mixture_meV_per_atom": 69}, "notes_on_the_results": {"notes": ["Through its 3 As and 3 N, Ti1 shares a face with 1 Ti, edges with 9 Ti, and corners with 9 Ti (Ti–N/As–Ti 139 to 179°). Through its 3 N, Ti2 shares edges with 3 Ti, and corners with 9 Ti (Ti–N–Ti 96 to 179°). That count leaves out Ga.", "The formation energy is relative to ω-Ti (lower in r²SCAN than its usual form), α-Ga, black As (not its usual form) and N₂ molecules.", "No lower state came from starting with parallel or opposed spins."]}, "run_times": {"relaxation_and_ground_state": ["The learned potential PET-MAD, first guess at the structure, which DFT may not use (8 atoms): 13 s on 4 vCPUs (AMD EPYC).", "r²SCAN single point, 11 runs (8 atoms): from 6 s (363 k-points, light settings) to 21 s (1,024 k-points) on 4 vCPUs (AMD EPYC), summing to 2.4 min.", "r²SCAN single point, 2 runs (16 atoms, spin-polarised, light settings): 7 s (216 k-points) and 15 s (288 k-points) on 16 vCPUs (AMD EPYC).", "r²SCAN relaxation (8 atoms, 432 k-points, 6 steps): 13 s on 4 vCPUs (AMD EPYC).", "r²SCAN single point with band energies (8 atoms, 676 k-points, bands at 204 k-points): 24 s on 4 vCPUs (AMD EPYC).", "Together these used 19 vCPU-minutes."]}}